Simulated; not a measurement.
{"formula": "SrHfGeO5", "space_group": "C2/c", "property": "Seebeck coefficient against doping and temperature", "of": {"carriers": "holes"}, "method": {"name": "Boltzmann equation at a constant relaxation time, on r²SCAN's bands with spin–orbit coupling", "program": "The DFT code and BoltzTraP2 26.3.1", "known_error": "In our only tests with gaps over 1 eV in r²SCAN, on three oxides and TiCoSb, whose gaps reach 2.2 eV, it fell short of all 14 measured coefficients, typically by a third."}, "notes": ["BoltzTraP2 interpolated the bands from 445 k-points that symmetry leaves distinct, and misses further points near the edges by about 2 meV.", "Each mass is that of one parabolic band with as many holes and the same conductivity or Seebeck coefficient.", "While one sign of carrier conducts, the coefficient depends on how the relaxation time changes with energy, and not on its length. The second set of values has scattering in proportion to the density of states, which in doped crystals missed measurements by more, nearly always falling short, and sometimes had the wrong sign.", "The highest power factor is sought among the dopings of 10¹⁷ to 10²¹ per cm³ that give the coefficient the carriers' own sign, and leave the Fermi level within 0.5 eV of the gap.", "Doping only moves the Fermi level in the static crystal's bands, which is crude at 10²¹ per cm³. Phonon drag and polarons are left out, and whether the crystal can be so doped or so heated isn't calculated.", "The remaining notes are on the crystal's structure and ground state.", "The gap in r²SCAN is typically 20 to 30% too narrow, by our tests."], "caution": "Some of these results are doubtful; see the notes after them.", "values": {"net_doping_per_cm3": [1e+18, 1e+19, 1e+20, 1e+21], "seebeck_coefficient_microvolt_per_K": {"300 K": [690, 492, 295, 97], "600 K": [739, 541, 342, 141], "900 K": [772, 574, 375, 177]}, "seebeck_coefficient_with_scattering_by_density_of_states_microvolt_per_K": {"300 K": [656, 458, 270, 106], "600 K": [723, 525, 327, 123], "900 K": [749, 551, 352, 149]}, "seebeck_coefficient_by_axis_microvolt_per_K": {"best conducting": {"300 K": [691, 493, 296, 97], "600 K": [736, 537, 338, 135], "900 K": [765, 566, 368, 167]}, "second": {"300 K": [618, 420, 224, 76], "600 K": [930, 732, 536, 342], "900 K": [926, 728, 529, 321]}, "third": {"300 K": [667, 470, 281, 232], "600 K": [787, 589, 397, 251], "900 K": [881, 684, 487, 301]}}, "conductivity_over_relaxation_time_1e18_per_ohm_m_s": {"300 K": [0.025, 0.25, 2.5, 23], "600 K": [0.02, 0.2, 2.0, 17], "900 K": [0.014, 0.14, 1.4, 13]}, "conductivity_over_relaxation_time_by_axis_1e18_per_ohm_m_s": {"best conducting": {"300 K": [0.074, 0.74, 7.3, 67], "600 K": [0.058, 0.58, 5.8, 50], "900 K": [0.041, 0.41, 4.1, 35]}, "second": {"300 K": [0.00097, 0.0096, 0.087, 0.4], "600 K": [0.0009, 0.0091, 0.092, 1.2], "900 K": [0.0015, 0.015, 0.15, 1.7]}, "third": {"300 K": [0.00049, 0.0048, 0.045, 0.31], "600 K": [0.00063, 0.0063, 0.062, 0.57], "900 K": [0.00068, 0.0068, 0.068, 0.7]}}, "fermi_level_below_the_valence_band_top_eV": {"300 K": [-0.14, -0.08, -0.02, 0.06], "600 K": [-0.34, -0.22, -0.1, 0.04], "900 K": [-0.56, -0.39, -0.21, -0.01]}, "conductivity_mass_in_electron_masses": {"300 K": [1.1, 1.1, 1.1, 1.2], "600 K": [1.4, 1.4, 1.4, 1.6], "900 K": [1.9, 2.0, 2.0, 2.2]}, "seebeck_mass_in_electron_masses": {"300 K": [4.6, 4.6, 4.5, 3.5], "600 K": [3.4, 3.4, 3.3, 2.8], "900 K": [2.9, 2.9, 2.9, 2.6]}, "highest_power_factor_over_relaxation_time_1e10_W_per_m_K2_s": {"300 K": 30, "600 K": 38, "900 K": 40}, "doping_at_that_power_factor_per_cm3": {"300 K": 4e+20, "600 K": 6e+20, "900 K": 8e+20}, "seebeck_coefficient_at_that_power_factor_microvolt_per_K": {"300 K": 178, "600 K": 192, "900 K": 193}, "gap_of_these_bands_eV": 4.34}, "structure": {"cell": {"a": 6.971, "b": 9.315, "c": 7.512, "beta": 113.49}, "sites": [["Sr", "4e", 0, 0.3304, 0.25], ["Hf", "4a", 0, 0, 0], ["Ge", "4e", 0, 0.6827, 0.25], ["O", "4e", 0, 0.074, 0.25], ["O", "8f", 0.1006, 0.2095, 0.6143], ["O", "8f", 0.1856, 0.4344, 0.9128]], "relaxed_in": "r²SCAN", "starting_structure": "a calculated one from the Alexandria database"}, "ground_state": {"method": "r²SCAN", "program": "dft", "energy_above_hull_meV_per_atom": 0, "magnetic_order": "none"}, "notes_on_the_results": {"notes": ["The bands have a gap of 4.34 eV, against a gap of 4.35 eV without spin–orbit coupling.", "Within 0.3 eV of their top, the valence bands have maxima at Γ (one valley), at a point near k = (0.36, 0, −0.38) (2 valleys, 0.16 eV lower), at a point near k = (0.29, 0.01, −0.1) (2 valleys, 0.20 eV lower) and at a point near k = (0.47, 0, −0.43) (2 valleys, 0.20 eV lower). Here k is in the reciprocal axes of the conventional cell. Valleys with a barrier of under 15 meV between them count as one.", "The values without an axis are for grains of all orientations side by side. In so low a symmetry the axes are the conductivity's principal ones, which are found anew at each doping and temperature. It can conduct under 5% as well along the second and along the third as it does at best, so the coefficient there is of little use."]}, "run_times": {"this_property": ["r²SCAN+SOC single point with band energies, 4 runs (16 atoms, 45 k-points): from 23 s (bands at 54 k-points) to 54 s (bands at 159 k-points) on 16 vCPUs (AMD EPYC), summing to 2.9 min.", "BoltzTraP2, band interpolation and Boltzmann transport (16 atoms, 12 bands, 445 irreducible k-points): 6 s on 4 vCPUs (AMD EPYC).", "BoltzTraP2, band interpolation and search for valleys (16 atoms, 12 bands, 445 irreducible k-points): 3 s on 4 vCPUs (AMD EPYC).", "Together these used 48 vCPU-minutes."]}}